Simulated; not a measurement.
{"formula": "Nb4Cr2Ga3C3", "space_group": "C2/c", "property": "altermagnetism and spin splitting", "method": {"name": "r²SCAN", "program": "dft", "known_error": "Its classing of a given order agreed with a second analysis for all 137 antiferromagnets in our tests, so it is as sure as the calculated order and structure."}, "notes": ["The remaining notes are on the crystal's structure and ground state.", "r²SCAN puts the magnetic metals Cr, Fe and Co too low in energy beside many of their compounds, so one that has been made can seem unstable, most of all where that element is among its competing phases.", "r²SCAN can give a metal moments that are too large, or that the real one lacks, and can choose the wrong order."], "caution": "The crystal's structure or ground state is in some doubt; see the notes after the results.", "structure": {"cell": {"a": 9.329, "b": 5.385, "c": 13.333, "beta": 103.53}, "sites": [["Nb", "8f", 0.1134, 0.0855, 0.0916], ["Nb", "8f", 0.2206, 0.083, 0.4085], ["Cr", "8f", 0.0546, 0.4172, 0.916], ["Ga", "4e", 0, 0.882, 0.25], ["Ga", "8f", 0.1486, 0.4348, 0.2504], ["C", "4c", 0.25, 0.25, 0], ["C", "8f", 0.0819, 0.2539, 0.5001]], "relaxed_in": "r²SCAN", "starting_structure": "a calculated one from the Open Quantum Materials Database"}, "values": {"is_altermagnet": false, "largest_spin_moment_within_a_sphere_μB": 1.95, "best_other_order_less_best_altermagnet_meV_per_magnetic_atom": -92}, "ground_state": {"method": "r²SCAN", "program": "dft", "energy_above_hull_meV_per_atom": 65, "magnetic_order": "antiferromagnetic"}, "notes_on_the_results": {"notes": ["In the calculated order, spins are opposed in all of the Cr–Cr pairs at 2.81 Å. The real crystal's pattern can be another.", "It isn't an altermagnet, since an inversion takes one spin's atoms to the other's, which makes the two spins' bands the same at every k-point. Of the orders that were searched, the best altermagnet lies 92 meV per Cr higher. That compares the best order of each sort on the structure and k-points of the search's rougher runs, and so leaves out what each gains by relaxing.", "The remaining notes are on the crystal's structure and ground state.", "Against the structure on which the magnetic orders were first compared, the lowest one's relaxation strains the crystal by up to 1.5% and shifts atoms by up to 0.04 Å."]}}